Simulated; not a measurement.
{"fragment": "CH3N", "formula": "CH3N", "face": "RhAl(110)", "about": "Part of a network of reactions for the thermal atomic layer deposition of RhAl on itself. The slab was cut from the crystal at rev-vdW-DF2's lattice (a = 2.990 Å), and is 6.4 Å thick, with its lowest 50% of atoms held and Al and Rh outermost. In rev-vdW-DF2 it had the lowest surface energy of 8 endings of 5 low-index faces that aren't polar, each in its smallest cell, at chemical potentials midway between those of the film's equilibria with its two neighbouring solids. In rev-vdW-DF2's tests of this slab with Cl, CO and an adatom, a finer k-mesh than the energies' moved an energy of adsorption by up to 0.04 eV (2.3%), a wider cell (where the site was the same) by 0.009 eV (0.5%), and more held layers by 0.06 eV (3.7%), where the percentages are of those energies' mean size.", "method": "Plane-wave PAW DFT. rev-vdW-DF2 made the structures and vibrations, from starts that learned potentials proposed, and r²SCAN+rVV10, optB88-vdW and RPBE are single points on those structures. optB88-vdW is close kin to rev-vdW-DF2, so their agreement shows little, and RPBE has no dispersion, so it binds large fragments too weakly. A star marks what is adsorbed. Each fragment is alone in its cell on a clean face, where a film that grows is crowded and rough. Energies are electronic, with no zero-point energy unless they say so. The slab is Al32Rh32, with its lowest 32 atoms held, in a cell of 1.01 nm² by 22.5 Å, with a dipole correction. Its k-mesh is 2×2 shifted for structures and 3×3 for energies, which are extrapolated from a Gaussian smearing of 0.2 eV. Each energy had a search for lower electronic states. rev-vdW-DF2's also tested for a magnet, and the other methods have spin only where it found one. Free molecules and solids were relaxed in rev-vdW-DF2 too, in cells and meshes of their own, and each method has one cutoff for them and the slab. Atoms count as bonded within 1.22 times the sum of their covalent radii plus 0.1 Å, and hollows of different stacking aren't told apart. Wavenumbers are with the slab held still, so by the reduced mass the stretch of a bond to one of its atoms is too low, by up to about half where that atom is much the lighter.", "search": "The learned potential PET-MAD relaxed 40 starts, which were made by docking it at random sites. It then tried 16 changes to the lowest. Another learned potential relaxed 96 more starts. DFT relaxed 2 of the proposed structures.", "known_errors": ["Against 9 binding energies of H, O and small molecules on Ru, Rh and Ir, derived from measurements, the mean absolute error was 0.33 eV (29% of the mean size) in rev-vdW-DF2, 0.49 (43%) in r²SCAN+rVV10, 0.33 (29%) in optB88-vdW and 0.29 (25%) in RPBE. In rev-vdW-DF2, all of them were too strong. RPBE's error is mostly that of NH₃ and two alkanes, which it binds too weakly or not at all. In rev-vdW-DF2, 7 differences between them of over 0.2 eV (0.61 on average) were 25% off, and 100% had the right sign. So rev-vdW-DF2 missed our pass mark (0.2 eV and 25%, with differences under 50% off and 85% right in sign). Trends between faces are barely tested. No measured case had a halogen, a precursor or a large ligand, or was on Mo or a compound.", "A random 75 early fragments were searched again, about three times as hard and from another seed. In rev-vdW-DF2 that found a state over 0.1 eV lower (3% of a mean formation energy) in 6 of them, by at most 0.8 eV. The larger ones among them had had about 50 to 65 starts on PET-MAD, where later ones have 112."], "first_starts_that_became_something_else_on_PET-MAD": {"HCN* + 2 H*": 2}, "formation_energy_eV": {"reaction": "CH4(g) + NH3(g) → CH3N* + 2 H2(g)", "rev-vdW-DF2": 0.67, "r²SCAN+rVV10": 0.77, "optB88-vdW": 0.55, "RPBE": 1.44, "range": "0.89 eV, 104% of their mean size (0.22 eV without RPBE)", "signs": "agree"}, "in_rev-vdW-DF2": {"bonded": "N to 2 Al and 1 Rh", "bonds_to_the_slab_Å": {"N5–Al(s)": [1.9, 1.9], "N5–Rh(s)": [2.26]}, "own_bonds_Å": {"C1–H2": 1.1, "C1–H3": 1.1, "C1–H4": 1.1, "C1–N5": 1.47}, "bader_charge_e": -1.26, "bader_charges_e": {"C1": 0.33, "H2": 0.01, "H3": 0.01, "H4": 0.01, "N5": -1.61}, "work_function_eV": {"clean": 5.05, "with_it": 4.67}, "d_band_centre_of_the_bonded_atoms_when_clean_eV": -1.61, "largest_move_of_a_slab_atom_Å": 0.12, "wavenumbers_cm-1": "98 127 154 294 349 490 1024 1083 1105 1387 1430 1445 2913 2977 2977", "poses_and_their_eV_above_it_on_the_structures_mesh": [["N to 2 Al and 1 Rh", 0.0], ["N to 1 Al and 2 Rh", 0.25]], "structure_Å": "C1 0.00 0.00 2.59; H2 -0.05 -1.05 2.90; H3 -0.79 0.56 3.12; H4 0.98 0.40 2.90; N5 -0.17 0.13 1.13; Al(s) 0.37 1.57 0.02; Al(s) -1.36 -0.87 0.02; Rh(s) 1.32 -0.93 -0.19"}, "run_times": ["a search for a fragment's poses with the learned potential PET-MAD (69 atoms): 220 s on 16 vCPUs (Intel Xeon).", "relaxations with a learned potential, and not DFT (69 atoms): 12 s on one shared H100.", "rev-vdW-DF2 relaxation of a slab, 3 runs (64 to 69 atoms): 21 to 103 s each on 16 vCPUs (AMD EPYC, Intel Xeon).", "rev-vdW-DF2 single point on a slab, with a search for lower electronic states, 3 runs (64 to 69 atoms): 12 to 152 s each on 16 vCPUs (AMD EPYC).", "r²SCAN+rVV10 single point on a slab, with a search for lower electronic states, 2 runs (64 to 69 atoms): 55 to 85 s each on 16 vCPUs (AMD EPYC).", "optB88-vdW single point on a slab, with a search for lower electronic states, 2 runs (64 to 69 atoms): 19 to 54 s each on 16 vCPUs (AMD EPYC).", "RPBE single point on a slab, with a search for lower electronic states, 2 runs (64 to 69 atoms): 16 to 34 s each on 16 vCPUs (AMD EPYC, Intel Xeon).", "rev-vdW-DF2 force constants of an adsorbate by finite differences in the DFT code (69 atoms): 441 s on 16 vCPUs (Intel Xeon)."]}